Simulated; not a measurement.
{"formula": "NaCo2F6", "space_group": "C2/m", "property": "electric field gradients and quadrupole couplings", "method": {"name": "r²SCAN+U (U = 2.3 eV on Co)", "program": "dft", "known_error": "In our tests on 74 crystals, none a known magnet or with a U, 83 quadrupole couplings lay typically 10% from the measured ones, but small ones can be far off, and in four salts with nearly degenerate d orbitals Fe's Mössbauer splittings were mostly 1.6 to 3 times too large."}, "notes": ["The gradients are for atoms at rest. Vzz is the tensor's principal value of largest size. A coupling is the size of eQVzz/h, for the isotope's tabulated quadrupole moment Q (Stone, IAEA, INDC(NDS)-0833, 2021). A site's number counts its element's sites in the structure's order.", "The gradients are those of the magnetic state, whose order, uneven filling of the orbitals or slight distortion can give a site a gradient or an asymmetry that the structure's symmetry forbids. Where it makes a site's atoms differ, the largest is given. An NQR line leaves out the hyperfine field of that order, which would split it.", "The remaining notes are on the crystal's structure and ground state.", "In our tests on five chlorides and bromides, the gap in r²SCAN with a U was up to 1.5 eV too narrow. We have tested no fluoride, whose gap may be several eV too narrow.", "r²SCAN+U can choose the wrong magnetic order, or give one to a crystal that really has none.", "With a U, an order of the d orbitals can distort a crystal far more than it really does."], "caution": "Some of these results are doubtful; see the notes after them.", "structure": {"cell": {"a": 5.238, "b": 9.087, "c": 4.782, "beta": 90.18}, "sites": [["Na", "2a", 0, 0, 0], ["Co", "4h", 0, 0.3314, 0.5], ["F", "4i", 0.3651, 0, 0.2879], ["F", "8j", 0.1794, 0.1823, 0.723]], "relaxed_in": "r²SCAN+U (U = 2.3 eV on Co)", "starting_structure": "a calculated one from the Alexandria database"}, "values": {"sites": {"Na": {"Vzz_1e21_V_per_m2": 0.24, "asymmetry": 0.59, "Vzz_axis": "towards a neighbouring F", "isotope": "23Na", "quadrupole_coupling_size_MHz": 0.596, "highest_NQR_line_MHz": 0.315}, "Co": {"Vzz_1e21_V_per_m2": 10.8, "asymmetry": 0.8, "isotope": "59Co", "quadrupole_coupling_size_MHz": 110, "highest_NQR_line_MHz": 21.9}, "F1": {"Vzz_1e21_V_per_m2": -7.28, "asymmetry": 0.31}, "F2": {"Vzz_1e21_V_per_m2": -6.44, "asymmetry": 0.49}}}, "ground_state": {"method": "r²SCAN+U", "program": "dft", "energy_above_hull_meV_per_atom": 45, "magnetic_order": "ferromagnetic", "kind_of_order_is_decided_in_this_method": false}, "notes_on_the_results": {"notes": ["Where the asymmetry is near 1, Vzz's sign and axis say little.", "The remaining notes are on the crystal's structure and ground state.", "The crystal's structure is within 0.1 Å of space group P-31m.", "The crystal's relaxation began in space group P-31m with 9 atoms in the primitive cell, and didn't keep that symmetry.", "Another structure of this formula, one built by analogy with a form of CaCo₂F₆, in space group P312, lies 16 meV per atom below the crystal.", "The magnetic order is undecided, since the lowest states are too close to rank with confidence.", "The electrons with a U may settle in several states, and this is the lowest that a search found in this cell."]}, "run_times": {"this_property": ["r²SCAN+U single point with electric field gradients (9 atoms, 320 k-points, spin-polarised): 21 s on 16 vCPUs (Intel Xeon)."]}}